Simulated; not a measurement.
{"formula": "V2WRu9", "space_group": "R3m", "property": "optical response and colour of a metal", "method": {"name": "r²SCAN", "program": "dft", "known_error": "In our tests on 21 metals, its reflectance near 633 nm missed the measured one by 4 percentage points in the median, but by 19 to 28 in copper, TiN and AuAl₂, and in an earlier test by 38 in VN."}, "notes": ["The spectrum is that of independent particles, without local fields or spin–orbit coupling. The free electrons' damping isn't calculated, but taken as 0.1 eV. The transitions between bands are smeared by 0.1 eV, and their lifetimes, which would smooth peaks and dips, are left out.", "A reflectance is a flat surface's at normal incidence, and the colour is that of its mirror reflection in daylight. They and ε are means over polarisations. The film is free-standing and has that mean ε, and the sunlight is AM1.5G. The sphere is far smaller than the wavelength, and a value for a range is a mean over photon energy. The dip is the lowest clear local minimum from 390 to 750 nm, and its place is only rough.", "The lowest plasmon is taken as the first energy at which ε₁ rises through zero with an ε₂ under 2, or under 5 if that zero is sharp. The strongest peak of energy loss can lie far higher. Over 8 eV ε₁ often grazes zero, so the plasmon can be many eV wide, and another zero could have counted. Its energy hasn't been tested against measurement."], "structure": {"cell": {"a": 5.416, "c": 19.374}, "sites": [["V", "3a", 0, 0, 0], ["V", "3a", 0, 0, 0.2298], ["W", "3a", 0, 0, 0.4478], ["Ru", "9b", 0.1663, 0.8337, 0.3378], ["Ru", "9b", 0.1687, 0.8313, 0.5588], ["Ru", "9b", 0.1713, 0.8287, 0.7804]], "relaxed_in": "r²SCAN", "starting_structure": "a calculated one, made by putting other elements into a structure from the Materials Project or the Crystallography Open Database and relaxing it with the learned potential PET-OMat"}, "values": {"unscreened_plasma_energy_of_free_electrons_eV": 4.23, "polarisation_of_plasmon_and_onset": "none, as they are those of the mean ε", "lowest_plasmon_eV": 10.71, "interband_onset_eV": null, "reflectance_percent": {"450 nm": 69, "550 nm": 67, "633 nm": 67, "650 nm": 67}, "permittivity_at_633_nm": {"ε1": -2.8, "ε2": 47}, "dip_in_reflectance": {"wavelength_nm": 580, "reflectance_percent": 67}, "interband_ε2": {"0.5 eV": 167, "0.75 eV": 102, "1 eV": 77, "1.25 eV": 59, "1.5 eV": 51, "2 eV": 46, "3 eV": 33, "5 eV": 10}, "plasmonic_quality_−ε1/ε2_at_633_nm": 0.06, "colour_CIELAB": {"L*": 86, "a*": 0, "b*": -1, "C*": 1}, "sunlight_absorbed_by_an_opaque_piece_percent": 29, "daylight_through_a_10_nm_film_percent": 8, "width_of_hyperbolic_range_eV": 0.0, "absorption_of_a_small_sphere_in_water_um2_per_um3": {"400 to 700 nm": 6.4, "700 to 1350 nm": 2.5}, "mean_interband_ε2_from_800_to_2500_nm": 83}, "ground_state": {"method": "r²SCAN", "program": "dft", "energy_above_hull_meV_per_atom": 67, "magnetic_order": "none"}, "notes_on_the_results": {"notes": ["With the transitions between bands, the lowest plasmon lies at 10.71 eV, where the mean ε₁ rises through zero and ε₂, with the free electrons' part, is 1.2.", "The mean ε₂ of the transitions between bands is already over 1 at 0.3 eV, the lowest energy that is looked at, so no onset is given. A clear window, in which it stays under 1 just above the plasmon, is looked for only where the plasmon lies under 5 eV.", "The absorption of a small sphere of it in water has no strong, clear peak between 0.5 and 5 eV, but rises to 34 μm² per μm³ by 5 eV. The sphere's plasmon needs ε₁ near −3.5 and a small ε₂.", "From 1.53 eV to 1.89 eV, ε₁ is negative for one polarisation and positive for another. But to count as hyperbolic it has to be larger in size than ε₂ in both, and no such range is 0.05 eV wide. Within that stretch it comes nearest at 1.64 eV, where ε is 1.6 + 50i across c and −11 + 48i along c."]}, "run_times": {"this_property": ["r²SCAN single point with independent-particle optics (12 atoms, 432 k-points, 206 bands, k·p interpolation between the k-points): 4.2 min on 4 vCPUs (AMD EPYC)."]}}